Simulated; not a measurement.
{"formula": "Y2RuGeSi", "space_group": "C2/m", "property": "magnetic ground state among collinear orders", "method": {"name": "r²SCAN", "program": "dft", "known_error": "On metals with no moment on V to Ni or in an f shell in our tests, it told rightly whether a magnet has a net moment or is an antiferromagnet in 4 of 7, gave moments to 7 of 18 that have no magnetic order, and made weak magnets' moments several times too large. Its competing phases and elements may have used any of our builds. Put on one zero, their energies agreed within 0.13 meV per atom in nine of ten, but about one magnetic run in fifty ended in another state."}, "notes": ["The moments are spins alone, and a site's is that within a sphere whose radius is about 0.4 of its atom's shortest bond.", "A label such as Y2 counts that element's sites, in the structure's order.", "The polarisation is averaged over about 0.1 eV."], "caution": "Some of these results are doubtful; see the notes after them.", "structure": {"cell": {"a": 10.747, "b": 4.276, "c": 10.082, "beta": 118.85}, "sites": [["Y", "4i", 0.0013, 0, 0.1767], ["Y", "4i", 0.1845, 0, 0.6063], ["Ru", "4i", 0.2746, 0, 0.1308], ["Ge", "4i", 0.3526, 0, 0.9345], ["Si", "4i", 0.4984, 0, 0.6237]], "relaxed_in": "r²SCAN", "starting_structure": "a calculated one from the Open Quantum Materials Database"}, "values": {"magnetic_order": "ferromagnetic", "kind_of_order_is_decided_in_this_method": false, "net_moment_μB_per_formula_unit": 0.2, "magnetisation_T": 0.023, "site_moments_μB": {"Y2": 0.06}, "spin_polarisation_at_fermi_level_percent": 39, "list_of_orders": [{"order": "parallel spins", "energy_meV_per_magnetic_atom": 0}, {"order": "no moments", "energy_meV_per_magnetic_atom": 3.9}]}, "ground_state": {"method": "r²SCAN", "program": "dft", "energy_above_hull_meV_per_atom": 119}, "notes_on_the_results": {"notes": ["By their coarse meshes of k-points, the list's energies can be several meV off.", "The magnetic order is undecided, since the lowest states are too close to rank with confidence. The values are for one of them. DFT often gives a metal weak moments that the real one lacks, so this one's may not be real.", "No state is clearly lower than this one, of those found from seven collinear starts. The list's distances and energies, per magnetic atom, are from rougher runs with fewer k-points, on the structure relaxed from parallel spins. With the two compared states relaxed and with the full k-points, the best other state lies 2.7 meV per magnetic atom higher. One rougher run, whose opposed spins are slight within the atomic spheres, ended 2.6 meV per magnetic atom above parallel spins, and isn't counted among the other states. The atoms that count as magnetic here are half of the Y."]}}